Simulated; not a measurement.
{"formula": "Pb3Bi2S6", "space_group": "Cmcm", "property": "relaxed structure and ground state", "method": {"name": "OFR2", "program": "VASP 6.6.1", "in_general": "The crystal is relaxed with density functional theory in VASP, a plane-wave PAW code, using OFR2, a meta-GGA functional that takes the density's Laplacian in place of the orbitals' kinetic energy, with spin. DFT starts from a learned potential's guess (PET-MAD or PET-OMat) where that lies near the starting structure, and from the starting structure too where the guess goes far. A few collinear magnetic orders are tried wherever a moment survives, and the relaxation keeps the starting symmetry unless such an order lowers it. All this is at 0 K, for perfectly ordered crystals, without zero-point energy, spin–orbit coupling, a Hubbard U or long-range dispersion forces. VASP gives the energies, forces and stresses, and our own optimiser moves the atoms and the cell, with the stress corrected for the finite cutoff. In our tests 14 of 17 magnets with up to four atoms gave a result, for 4 to 38 core-hours each, and most larger ones hadn't after three hours on 16 CPUs. Its stress missed its energy's slope by enough to move the volumes of elemental H, Mn and Fe by 4 to 5%, and its forces on Zr were noisy by up to 0.08 eV/Å. Two elements that it doesn't take here converged in it to energies that seem too low by over 0.1 eV per atom, and a compound could do the same.", "caveats": ["Spin–orbit coupling, which is left out, may narrow or close this gap. In our tests on 266 insulators with bismuth, pooled over methods from PBE and r²SCAN to hybrids and G₀W₀, it took 0.45 eV off the gap in the median, and up to 1.7.", "In our tests this functional took one or more elements, which it isn't run on, to energies that seem too low by over 0.1 eV per atom. A compound could do the same.", "The real crystal has Pb and Bi mixed almost equally on two sites. This is an ordered model of it, with Bi on the one that it seems to prefer."]}, "structure": {"cell": {"a": 4.073, "b": 13.374, "c": 20.609}, "sites": [["Pb", "4c", 0, 0.1827, 0.25], ["Bi", "8f", 0, 0.0841, 0.6329], ["Pb", "8f", 0, 0.3569, 0.5466], ["S", "4a", 0, 0, 0], ["S", "4c", 0, 0.8287, 0.25], ["S", "8f", 0, 0.2734, 0.1044], ["S", "8f", 0, 0.451, 0.6646]], "relaxed_in": "OFR2", "starting_structure": "a guess, made by exchanging Pb and Bi on two sites of an entry of the Crystallography Open Database", "before_relaxation": {"space_group": "Cmcm", "cell": {"a": 4.09, "b": 13.58, "c": 20.51}, "sites": [["Pb", "4c", 0, 0.1632, 0.25], ["Bi", "8f", 0, 0.082, 0.6428], ["Pb", "8f", 0, 0.3622, 0.5441], ["S", "4a", 0, 0, 0], ["S", "4c", 0, 0.81, 0.25], ["S", "8f", 0, 0.275, 0.087], ["S", "8f", 0, 0.457, 0.673]]}}, "values": {"volume_Å3_per_atom": 25.52, "density_g_per_cm3": 7.29, "formation_energy_eV_per_atom": -0.516, "band_gap_eV": 0.75, "least_direct_gap_eV": 0.75, "magnetic_order": "none"}, "notes_on_the_results": {"notes": ["Relaxed Pb₃Bi₂S₆: space group Cmcm, 22 atoms in the primitive cell, 25.52 Å³ per atom, 7.29 g/cm³", "Neighbours: Pb1 has 8 S (2 at 2.82, 4 at 3.23 and 2 at 3.24 Å, the nearest two 92° apart). Bi has 6 S at 2.68 to 2.96 Å [BiS₆ octahedron, uneven bonds, angles 84 to 94°]. Pb2 has 6 S at 2.74 to 3.31 Å. S1 has 4 Pb at 2.96 Å and 2 Bi at 2.96 Å. S2 has 2 Bi at 2.68 Å and 2 Pb at 2.82 Å. S3 has 2 Bi at 2.85 Å and 4 Pb (2 at 2.93, 1 at 3.24 and 1 at 3.31 Å). S4 has 3 Pb (1 at 2.74 and 2 at 3.23 Å) and 2 Bi at 2.78 Å.", "DFT ends in this structure both from the starting structure and from a learned potential's guess.", "Formation energy: −0.516 eV per atom, from fcc Pb (space group Fm-3m), rhombohedral Bi (space group R-3m) and orthorhombic S₈ (space group Fddd).", "Magnetism: no moments survive from a start with parallel spins.", "Band gap (OFR2): 0.75 eV, direct, at the zone-boundary point k = (0, 1, 0). Spin–orbit coupling, which is left out, may narrow or close this gap. In our tests on 266 insulators with bismuth, pooled over methods from PBE and r²SCAN to hybrids and G₀W₀, it took 0.45 eV off the gap in the median, and up to 1.7. Here k is in the reciprocal axes of the conventional cell."]}, "run_times": {"this_calculation": ["The learned potential PET-MAD, first guess at the structure, which DFT may not use (22 atoms): 9 s on 4 vCPUs (Intel Xeon).", "VASP, OFR2 single point, 2 runs (22 atoms, 12 k-points, spin-polarised, light settings): 9.4 to 11 min each on 4 vCPUs (AMD EPYC).", "VASP, OFR2 single point (22 atoms, 40 k-points): 5.7 min on 16 vCPUs (AMD EPYC).", "The learned potential PET-OMat, finite-difference Hessian to precondition DFT's relaxation, 3 runs (22 atoms): 8 to 12 s each on 4 vCPUs (AMD EPYC), summing to 30 s.", "VASP, OFR2 relaxation, 3 runs (22 atoms): from 8.7 min (24 k-points, 4 steps) to 18 min (12 k-points, 6 steps) on 16 vCPUs, summing to 43 min.", "VASP, OFR2 single point with band energies (22 atoms, 40 k-points, bands at 75 k-points): 22 min on 16 vCPUs (AMD EPYC).", "Together these used 20 vCPU-hours."]}}